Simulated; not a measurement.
{"material": "NaNbO₃/PbHfO₃ on KNbO₃(001)", "family": "junctions of perovskite oxides", "design": {"substrate": "KNbO3", "face": "001", "first": "NaNbO3", "second": "PbHfO3"}, "junction": "NaNbO₃/PbHfO₃ on KNbO₃(001)", "structure": "perovskite", "substrate": "KNbO₃", "face": "(001)", "method": {"program": "dft", "version": "0.2.0 for most permittivities and relaxations of superlattices", "settings": "PAW at 520 eV. Each layer is relaxed in r²SCAN as a strained bulk crystal. Its band edges are those of a dielectric-dependent hybrid, which is PBE0 with its share of exact exchange set once to the inverse of the layer's electronic permittivity in r²SCAN. r²SCAN adds the shifts from a finer k-mesh and from spin–orbit coupling. The potentials at the atoms of an r²SCAN superlattice line up the two layers, whose middles are held while the interfaces relax, and the barriers are the mean of its two interfaces'."}, "check_against_measurements": {"summary": "The barrier for holes was compared with five measured junctions (Schafranek et al., 2011; Treske et al., 2015; Baniecki et al., 2017; Kim et al., 2019; Hoffmann et al., 2026), which are too few for a verdict. Two of the five are photoemission values that their authors think 0.3 and 0.4 eV too small, and two more junctions were left out since laboratories disagree. Its mean error was 0.58 eV in a value, more than the measured values' mean size of 0.34 eV, and 0.43 eV in a change between two junctions, which beats predicting no change (0.73 eV) only through one of the five. Two barriers calculated as 1.1 eV were measured as 0.16 and 0.30 eV, and one calculated as −0.54 eV as 0.15 eV. HSE06, which hadn't been chosen beforehand, did better on the same five, with 0.37 eV in a value and 0.16 eV in a change. The barrier for electrons did worse than predicting no change, with a mean error of 1.2 eV on six junctions, whose values were derived from valence offsets and gaps, or from tunnelling fits that their authors call underestimates (Kim et al., 2017 and 2019; Cho et al., 2021). Alloys and the gaps are unchecked.", "properties": {"barrier for holes": {"bar": "missed, with too few cases, an error in a change of 0.43 eV, against a bar of 0.35 and 0.73 for predicting no change, and an error in a value of 0.58 eV, against a bar of 0.17", "least_change_taken_as_resolved": "0.75 eV"}}, "failed": {"barrier for electrons": "an error in a change of 0.83 eV, against a bar of 0.13 and 0.27 for predicting no change"}}, "warnings": "An alloy is one small ordered cell, the interfaces are undoped, and the atoms don't vibrate. Whether a layer could be grown, or would relax its strain, separate or take another structure, is untested. Each bulk layer keeps a centre of inversion, so a ferroelectric is calculated unpolarised. The superlattice's free planes can polarise. In five junctions with a titanate, barring their moves in the plane changed the r²SCAN line-up by up to 0.05 eV. Relaxed in the DFT code's r²SCAN, eleven alloys' lattice constants lay from 0.1% below to 0.8% above the interpolated ones, so an alloy's strains can be out by that much. Two B cations in equal amounts are in rock-salt order, whose gap may be far from a random alloy's. The layers share an AO plane at one interface and a BO₂ plane at the other, and the barriers are the mean of the two. Those planes leave no charge even where the cations' valences differ, so any electron gas is left out.", "definitions": "The barrier for electrons is the second layer's conduction edge less the first's, and that for holes is the first's valence edge less the second's. Of the four methods, the last is the result, and the only one that the check against measurements speaks of. The substrate only sets the lattice in the plane. Strain is positive under tension, against a lattice that in an alloy is interpolated linearly between calculated ones.", "barriers_from_the_first_layer_into_the_second_eV": {"r²SCAN": {"electrons": 0.96, "holes": -0.378}, "HSE06": {"electrons": 0.867, "holes": -0.63}, "dielectric-dependent hybrid": {"electrons": 0.83, "holes": -0.59}, "that hybrid with spin–orbit coupling": {"electrons": 0.51, "holes": -0.586}}, "calculated_alignment": "staggered (type II)", "layers": [{"material": "NaNbO₃", "is_an_ordered_model_of_an_alloy": false, "strains_along_the_cell_vectors_in_the_plane_percent": [2.91, 2.91], "principal_strains_in_the_plane_percent": [2.91, 2.91], "strain_along_the_growth_percent": -0.61, "mean_bonds_A": {"Nb–O": 2.001}, "mean_B_O_B_angles_degrees": {"in the plane": 164.6, "across the plane": 157.0}, "electronic_permittivity_r2scan": 5.63, "share_of_exact_exchange": 0.178, "orbitals_of_the_edges_r2scan": {"valence": {"O 2p": 0.999}, "conduction": {"O 2p": 0.034, "Nb 4d": 0.963}}, "gap_eV": {"r²SCAN": 2.131, "HSE06": 3.014, "dielectric-dependent hybrid": 3.156, "that hybrid with spin–orbit coupling": 3.134}, "structure_before_relaxing_A": {"symbols": ["O", "O", "O", "O", "O", "O", "O", "O", "O", "O", "O", "O", "Nb", "Nb", "Nb", "Nb", "Na", "Na", "Na", "Na"], "cell": [[5.652, 0.0, 0.0], [0.0, 5.652, 0.0], [0.0, 0.0, 7.634319]], "positions": [[1.2717, 1.5543, -0.190855], [4.0977, 1.2717, 0.190855], [1.5543, 4.3803, -0.190855], [4.3803, 4.0977, 0.190855], [0.282605, 0.0, 1.90858], [2.543395, 2.826, 1.90858], [1.2717, 1.5543, 4.008014], [4.0977, 1.2717, 3.626305], [1.5543, 4.3803, 4.008014], [4.3803, 4.0977, 3.626305], [-0.282605, 0.0, 5.72574], [3.108605, 2.826, 5.72574], [0.0, 0.0, 0.0], [2.826, 2.826, 0.0], [0.0, 0.0, 3.81716], [2.826, 2.826, 3.81716], [2.826, 0.0, 1.90858], [0.0, 2.826, 1.90858], [2.826, 0.0, 5.72574], [0.0, 2.826, 5.72574]]}, "structure_after_relaxing_A": {"symbols": ["O", "O", "O", "O", "O", "O", "O", "O", "O", "O", "O", "O", "Nb", "Nb", "Nb", "Nb", "Na", "Na", "Na", "Na"], "cell": [[5.652, 0.0, 0.0], [0.0, 5.652, 0.0], [0.0, 0.0, 7.719881]], "positions": [[1.412996, 1.413005, 7.450257], [4.238996, 1.412995, 0.269624], [1.413004, 4.239005, 7.450257], [4.239004, 4.238995, 0.269624], [0.392198, -2.5e-05, 1.92997], [2.433802, 2.825975, 1.92997], [1.412996, 1.413005, 4.129565], [4.238996, 1.412995, 3.590316], [1.413004, 4.239005, 4.129565], [4.239004, 4.238995, 3.590316], [5.259802, 2.5e-05, 5.789911], [3.218198, 2.826025, 5.789911], [0.0, -0.0, -0.0], [2.826, 2.826, -0.0], [0.0, -0.0, 3.85994], [2.826, 2.826, 3.85994], [2.86954, 7.6e-05, 1.92997], [-0.04354, 2.826076, 1.92997], [2.78246, -7.6e-05, 5.789911], [0.04354, 2.825924, 5.789911]]}}, {"material": "PbHfO₃", "is_an_ordered_model_of_an_alloy": false, "strains_along_the_cell_vectors_in_the_plane_percent": [-2.79, -2.79], "principal_strains_in_the_plane_percent": [-2.79, -2.79], "strain_along_the_growth_percent": 2.72, "mean_bonds_A": {"Hf–O": 2.073}, "mean_B_O_B_angles_degrees": {"in the plane": 154.3, "across the plane": 170.1}, "electronic_permittivity_r2scan": 5.85, "share_of_exact_exchange": 0.171, "orbitals_of_the_edges_r2scan": {"valence": {"O 2p": 0.754, "Pb 6s": 0.239}, "conduction": {"O 2s": 0.148, "O 2p": 0.049, "Hf 5s": 0.01, "Hf 5d": 0.044, "Pb 6p": 0.746}}, "gap_eV": {"r²SCAN": 2.713, "HSE06": 3.251, "dielectric-dependent hybrid": 3.396, "that hybrid with spin–orbit coupling": 3.058}, "structure_before_relaxing_A": {"symbols": ["O", "O", "O", "O", "O", "O", "O", "O", "O", "O", "O", "O", "Hf", "Hf", "Hf", "Hf", "Pb", "Pb", "Pb", "Pb"], "cell": [[5.652, 0.0, 0.0], [0.0, 5.652, 0.0], [0.0, 0.0, 8.362598]], "positions": [[1.2717, 1.5543, -0.209071], [4.0977, 1.2717, 0.209071], [1.5543, 4.3803, -0.209071], [4.3803, 4.0977, 0.209071], [0.282592, 0.0, 2.090649], [2.543408, 2.826, 2.090649], [1.5543, 1.2717, 4.39037], [4.3803, 1.5543, 3.972228], [1.2717, 4.0977, 4.39037], [4.0977, 4.3803, 3.972228], [-0.282592, 0.0, 6.271948], [3.108592, 2.826, 6.271948], [0.0, 0.0, 0.0], [2.826, 2.826, 0.0], [0.0, 0.0, 4.181299], [2.826, 2.826, 4.181299], [2.826, 0.0, 2.090649], [0.0, 2.826, 2.090649], [2.826, 0.0, 6.271948], [0.0, 2.826, 6.271948]]}, "structure_after_relaxing_A": {"symbols": ["O", "O", "O", "O", "O", "O", "O", "O", "O", "O", "O", "O", "Hf", "Hf", "Hf", "Hf", "Pb", "Pb", "Pb", "Pb"], "cell": [[5.652, 0.0, 0.0], [0.0, 5.652, 0.0], [0.0, -0.048268, 8.445761]], "positions": [[1.097988, 1.679221, 8.350211], [3.923988, 1.098511, 0.095549], [1.728012, 4.505221, 8.350211], [4.554012, 3.924511, 0.095549], [0.181956, -0.012067, 2.11144], [2.644044, 2.813933, 2.11144], [1.728012, 1.074377, 4.31843], [4.554012, 1.703355, 4.127331], [1.097988, 3.900377, 4.31843], [3.923988, 4.529355, 4.127331], [5.470044, -0.036201, 6.33432], [3.007956, 2.789799, 6.33432], [0.0, -0.0, -0.0], [2.826, 2.826, 0.0], [0.0, -0.024134, 4.22288], [2.826, 2.801866, 4.22288], [2.769436, -0.012067, 2.11144], [0.056564, 2.813933, 2.11144], [2.882564, -0.036201, 6.33432], [-0.056564, 2.789799, 6.33432]]}}], "superlattice": {"thicknesses_A": {"NaNbO₃": 21.2, "PbHfO₃": 27.4}, "atoms_held": [1, 3, 6, 8, 11, 14, 17, 20, 23, 26, 29, 31, 34, 36, 39, 42, 45, 48, 51, 53, 56, 59, 63, 66, 70, 73, 76, 79, 82, 85, 89, 92, 95, 98, 102, 105, 108, 111, 115, 118], "structure_before_relaxing_A": {"symbols": ["O", "O", "O", "O", "O", "O", "O", "O", "O", "O", "O", "O", "O", "O", "O", "O", "O", "O", "O", "O", "O", "O", "O", "O", "O", "O", "O", "O", "O", "O", "O", "O", "O", "Nb", "Nb", "Nb", "Nb", "Nb", "Nb", "Nb", "Nb", "Nb", "Nb", "Nb", "Na", "Na", "Na", "Na", "Na", "Na", "Na", "Na", "Na", "Na", "Na", "O", "O", "O", "O", "O", "O", "O", "O", "O", "O", "O", "O", "O", "O", "O", "O", "O", "O", "O", "O", "O", "O", "O", "O", "O", "O", "O", "O", "O", "O", "O", "O", "O", "O", "O", "O", "O", "O", "O", "Hf", "Hf", "Hf", "Hf", "Hf", "Hf", "Hf", "Hf", "Hf", "Hf", "Hf", "Hf", "Hf", "Pb", "Pb", "Pb", "Pb", "Pb", "Pb", "Pb", "Pb", "Pb", "Pb", "Pb", "Pb", "Pb"], "cell": [[5.652, 0.0, 0.0], [0.0, 5.652, 0.0], [0.0, -0.156871, 48.678396]], "positions": [[1.412996, 1.256134, 48.408772], [1.412996, 1.413005, 7.450257], [1.412996, 1.413005, 15.170138], [4.238996, 1.412995, 7.989505], [4.238996, 1.412995, 15.709386], [1.413004, 4.082134, 48.408772], [1.413004, 4.239005, 7.450257], [1.413004, 4.239005, 15.170138], [4.239004, 4.238995, 7.989505], [4.239004, 4.238995, 15.709386], [0.392198, -2.5e-05, 1.92997], [0.392198, -2.5e-05, 9.649851], [0.392198, -2.5e-05, 17.369732], [2.433802, 2.825975, 1.92997], [2.433802, 2.825975, 9.649851], [2.433802, 2.825975, 17.369732], [1.412996, 1.413005, 4.129565], [1.412996, 1.413005, 11.849446], [1.412996, 1.413005, 19.569327], [4.238996, 1.412995, 3.590316], [4.238996, 1.412995, 11.310197], [4.238996, 1.412995, 19.030078], [1.413004, 4.239005, 4.129565], [1.413004, 4.239005, 11.849446], [1.413004, 4.239005, 19.569327], [4.239004, 4.238995, 3.590316], [4.239004, 4.238995, 11.310197], [4.239004, 4.238995, 19.030078], [5.259802, 2.5e-05, 5.789911], [5.259802, 2.5e-05, 13.509792], [3.218198, 2.826025, 5.789911], [3.218198, 2.826025, 13.509792], [3.218198, 2.826025, 21.229673], [-0.0, -0.0, 0.0], [-0.0, -0.0, 7.719881], [-0.0, -0.0, 15.439762], [2.826, 2.826, 7.719881], [2.826, 2.826, 15.439762], [-0.0, -0.0, 3.85994], [-0.0, -0.0, 11.579821], [-0.0, -0.0, 19.299702], [2.826, 2.826, 3.85994], [2.826, 2.826, 11.579821], [2.826, 2.826, 19.299702], [2.86954, 7.6e-05, 1.92997], [2.86954, 7.6e-05, 9.649851], [2.86954, 7.6e-05, 17.369732], [5.60846, 2.826076, 1.92997], [5.60846, 2.826076, 9.649851], [5.60846, 2.826076, 17.369732], [2.78246, -7.6e-05, 5.789911], [2.78246, -7.6e-05, 13.509792], [0.04354, 2.825924, 5.789911], [0.04354, 2.825924, 13.509792], [0.04354, 2.825924, 21.229673], [1.097988, 1.715422, 23.245563], [1.097988, 1.667154, 31.691324], [1.097988, 1.618886, 40.137085], [3.923988, 1.086444, 23.436662], [3.923988, 1.038176, 31.882423], [3.923988, 0.989908, 40.328184], [3.923988, 1.098511, 0.095549], [1.728012, 4.541422, 23.245563], [1.728012, 4.493154, 31.691324], [1.728012, 4.444886, 40.137085], [4.554012, 3.912444, 23.436662], [4.554012, 3.864176, 31.882423], [4.554012, 3.815908, 40.328184], [4.554012, 3.924511, 0.095549], [0.181956, -0.024134, 25.452553], [0.181956, -0.072402, 33.898314], [0.181956, -0.12067, 42.344075], [2.644044, 2.801866, 25.452553], [2.644044, 2.753598, 33.898314], [2.644044, 2.70533, 42.344075], [1.728012, 1.06231, 27.659543], [1.728012, 1.014042, 36.105304], [1.728012, 0.965774, 44.551065], [4.554012, 1.691288, 27.468444], [4.554012, 1.64302, 35.914205], [4.554012, 1.594752, 44.359966], [1.097988, 3.88831, 27.659543], [1.097988, 3.840042, 36.105304], [1.097988, 3.791774, 44.551065], [3.923988, 4.517288, 27.468444], [3.923988, 4.46902, 35.914205], [3.923988, 4.420752, 44.359966], [5.470044, -0.0, 21.229672], [5.470044, -0.048268, 29.675433], [5.470044, -0.096536, 38.121194], [5.470044, -0.144804, 46.566955], [3.007956, 2.777732, 29.675433], [3.007956, 2.729464, 38.121194], [3.007956, 2.681196, 46.566955], [-0.0, -0.012067, 23.341113], [-0.0, -0.060335, 31.786874], [-0.0, -0.108603, 40.232635], [2.826, 2.813933, 23.341113], [2.826, 2.765665, 31.786874], [2.826, 2.717397, 40.232635], [2.826, 2.826, 0.0], [-0.0, -0.036201, 27.563993], [-0.0, -0.084469, 36.009754], [-0.0, -0.132737, 44.455515], [2.826, 2.789799, 27.563993], [2.826, 2.741531, 36.009754], [2.826, 2.693263, 44.455515], [2.769436, -0.024134, 25.452553], [2.769436, -0.072402, 33.898314], [2.769436, -0.12067, 42.344075], [0.056564, 2.801866, 25.452553], [0.056564, 2.753598, 33.898314], [0.056564, 2.70533, 42.344075], [2.882564, -0.0, 21.229672], [2.882564, -0.048268, 29.675433], [2.882564, -0.096536, 38.121194], [2.882564, -0.144804, 46.566955], [5.595436, 2.777732, 29.675433], [5.595436, 2.729464, 38.121194], [5.595436, 2.681196, 46.566955]]}, "structure_after_relaxing_A": {"symbols": ["O", "O", "O", "O", "O", "O", "O", "O", "O", "O", "O", "O", "O", "O", "O", "O", "O", "O", "O", "O", "O", "O", "O", "O", "O", "O", "O", "O", "O", "O", "O", "O", "O", "Nb", "Nb", "Nb", "Nb", "Nb", "Nb", "Nb", "Nb", "Nb", "Nb", "Nb", "Na", "Na", "Na", "Na", "Na", "Na", "Na", "Na", "Na", "Na", "Na", "O", "O", "O", "O", "O", "O", "O", "O", "O", "O", "O", "O", "O", "O", "O", "O", "O", "O", "O", "O", "O", "O", "O", "O", "O", "O", "O", "O", "O", "O", "O", "O", "O", "O", "O", "O", "O", "O", "O", "Hf", "Hf", "Hf", "Hf", "Hf", "Hf", "Hf", "Hf", "Hf", "Hf", "Hf", "Hf", "Hf", "Pb", "Pb", "Pb", "Pb", "Pb", "Pb", "Pb", "Pb", "Pb", "Pb", "Pb", "Pb", "Pb"], "cell": [[5.652, 0.0, 0.0], [0.0, 5.652, 0.0], [0.0, -0.156871, 48.678396]], "positions": [[1.561936, 1.097439, 48.371493], [1.412996, 1.413005, 7.450257], [1.559659, 1.221663, 15.179148], [4.238996, 1.412995, 7.989505], [4.442453, 1.571112, 15.705027], [1.20192, 3.993074, 48.387133], [1.413004, 4.239005, 7.450257], [1.261544, 4.048905, 15.167315], [4.239004, 4.238995, 7.989505], [4.028905, 4.39968, 15.697278], [0.369006, -0.007589, 1.918153], [0.392198, -2.5e-05, 9.649851], [0.339728, -0.162285, 17.351722], [2.443152, 2.769014, 1.976711], [2.433802, 2.825975, 9.649851], [2.477452, 2.689055, 17.353706], [1.238075, 1.559296, 4.144559], [1.412996, 1.413005, 11.849446], [1.526296, 1.235176, 19.456935], [4.117001, 1.276073, 3.60839], [4.238996, 1.412995, 11.310197], [4.373542, 1.499696, 19.053022], [1.585984, 4.403486, 4.129056], [1.413004, 4.239005, 11.849446], [1.235314, 4.031328, 19.508456], [4.38118, 4.105837, 3.590917], [4.239004, 4.238995, 11.310197], [4.04246, 4.355731, 19.031669], [5.260018, -0.075073, 5.78558], [5.259802, 2.5e-05, 13.509792], [3.205703, 2.751351, 5.788569], [3.218198, 2.826025, 13.509792], [3.121481, 2.732954, 21.217278], [0.002836, 0.0444, 0.022364], [0.0, 0.0, 7.719881], [0.016043, 0.187255, 15.436335], [2.826, 2.826, 7.719881], [2.800708, 3.016724, 15.435603], [-0.026499, 0.215228, 3.884214], [0.0, 0.0, 11.579821], [-0.00541, 0.151506, 19.276091], [2.853816, 3.052541, 3.851934], [2.826, 2.826, 11.579821], [2.772331, 2.997026, 19.287581], [2.800692, 0.203251, 1.919731], [2.86954, 7.6e-05, 9.649851], [2.842704, 0.278177, 17.335964], [5.689648, 2.985382, 1.917665], [5.60846, 2.826076, 9.649851], [5.603392, 3.087739, 17.357767], [2.789302, 0.204845, 5.789361], [2.78246, -7.6e-05, 13.509792], [0.032642, 3.016203, 5.794888], [0.04354, 2.825924, 13.509792], [-0.053207, 2.985886, 21.358753], [1.136054, 1.695319, 23.068167], [1.097988, 1.667154, 31.691324], [1.09651, 1.623873, 40.130621], [3.910625, 1.085895, 23.443486], [3.923988, 1.038176, 31.882423], [3.928737, 0.998537, 40.334699], [4.487634, 1.638428, 0.141175], [1.71512, 4.541928, 23.264672], [1.728012, 4.493154, 31.691324], [1.728528, 4.449637, 40.13453], [4.531319, 3.949997, 23.486699], [4.554012, 3.864176, 31.882423], [4.54787, 3.82616, 40.340293], [4.08034, 4.531326, 0.153058], [0.199862, 0.096551, 25.434832], [0.181956, -0.072402, 33.898314], [0.207308, -0.10541, 42.353489], [2.630434, 2.694168, 25.43576], [2.644044, 2.753598, 33.898314], [2.619804, 2.702684, 42.346285], [1.733924, 1.068333, 27.706436], [1.728012, 1.014042, 36.105304], [1.716006, 0.98346, 44.615555], [4.561202, 1.702009, 27.469512], [4.554012, 1.64302, 35.914205], [4.553807, 1.596812, 44.316833], [1.104193, 3.897475, 27.600345], [1.097988, 3.840042, 36.105304], [1.112386, 3.811547, 44.603785], [3.944688, 4.50912, 27.436746], [3.923988, 4.46902, 35.914205], [3.928082, 4.424358, 44.313709], [5.393577, -0.087577, 21.217949], [5.47756, -0.074375, 29.667985], [5.470044, -0.096536, 38.121194], [5.385889, -0.071616, 46.586122], [3.010906, 2.808908, 29.668846], [3.007956, 2.729464, 38.121194], [3.098595, 2.734051, 46.552185], [-0.000617, 0.014078, 23.326876], [0.0, -0.060335, 31.786874], [0.002116, -0.105153, 40.239056], [2.831748, 2.84511, 23.329533], [2.826, 2.765665, 31.786874], [2.823602, 2.721029, 40.235666], [2.826951, 2.873335, -0.018323], [0.007236, -0.023969, 27.552126], [0.0, -0.084469, 36.009754], [-0.011768, -0.135576, 44.473398], [2.826863, 2.795238, 27.553421], [2.826, 2.741531, 36.009754], [2.83848, 2.694766, 44.460861], [2.779122, 0.02966, 25.438455], [2.769436, -0.072402, 33.898314], [2.768692, -0.112386, 42.341197], [0.048079, 2.78766, 25.435979], [0.056564, 2.753598, 33.898314], [0.056448, 2.705518, 42.343048], [2.846623, 0.164148, 21.391341], [2.884673, -0.057163, 29.676687], [2.882564, -0.096536, 38.121194], [2.83841, -0.193642, 46.561103], [5.597937, 2.798101, 29.661942], [5.595436, 2.729464, 38.121194], [5.632866, 2.599907, 46.566477]]}}, "run_times": ["r²SCAN relaxation of a strained layer in the DFT code, 4 runs (20 atoms): 33 to 52 s each on 16 vCPUs (AMD EPYC, Intel Xeon).", "r²SCAN bands and permittivity of a strained layer in the DFT code, 2 runs (20 atoms): 77 to 106 s each on 16 vCPUs (AMD EPYC, Intel Xeon).", "r²SCAN, HSE06, dielectric-dependent hybrid and spin–orbit levels of a strained layer in the DFT code, 2 runs (20 atoms): 115 to 210 s each on 16 vCPUs (AMD EPYC).", "r²SCAN relaxation of the superlattice (120 atoms): 584 s on 16 vCPUs (Intel Xeon)."]}